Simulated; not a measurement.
{"material": "amorphous SiO₂/largely crystalline HfO₂ with an oxide layer of Zr, at 10.9×10¹⁴ cations/cm²", "family": "thinner and thicker dipole layers between amorphous silica and largely crystalline hafnia", "design": {"dopant": "Zr", "codopant": null, "share": 50, "cations": 12}, "added_cations_1e14_per_cm2": {"Zr": 10.88}, "method": "Learned potentials made this structure. NEP89 quenched the two films, and PET-MAD relaxed them, and then, with every mass set to 25 u, melted the middle of the stack at 5000 K, held it at 3200 K for 4.5 ps, cooled it to 1400 K in 9 ps and then to 100 K, and relaxed it. r²SCAN at 500 eV (PAW, Γ point, dipole correction) then relaxed it for up to 12 steps, towards 0.12 eV/Å. Atoms tagged 0 stayed where the potentials put them, and those tagged 2 moved as one body. The undoped stacks' and crystalline oxides' values were calculated beforehand in the DFT code, with the same PAW files. A threshold shift is the vacuum step of a blank, which is the same stack with a layer of HfO₂, less this stack's. The blank's layer has as many cations as this one. What HSE06 adds to the blank is taken from a blank with eight. No cell was tested for whether bonds still join the silica to the hafnia.", "check_against_measurements": "At this dose the method failed its check. With La, Al and Y, mean shifts from the blank were 0.37 V off, where predicting no shift gives 0.29, though the three came out in the measured order. From the stack with no layer, which wasn't the check's zero, they were 0.20 V off. The measured values were interpolated or scaled from other doses, and the other elements and quantities are unchecked at this one. No measured shift was compared for Zr.", "limits": "There is no silicon channel, gate metal or fixed charge, and the layer was put at the interface by hand. The potentials have no explicit long-range electrostatics. PET-MAD's energies favour large dipoles more than r²SCAN's do, so it probably exaggerates differences between layers. The slab's free faces can set its gap. The melt's height is fixed by an assumed volume for each oxide, which the added thickness mostly repeats.", "note": "This is one small glass. Its step scatters from glass to glass by 0.6 to 1.2 V, depending on the layer, so only the mean of many is a prediction. A state's shares are as the DFT code divides it among the atoms, and another division would give other shares.", "zero_of_the_shifts": "The blank only adds HfO₂ to HfO₂, which should shift nothing, yet its vacuum step lies 0.41 ± 0.05 V from that of the stack with no layer, for an unknown cause. So the zero of these shifts is unsure by about that much, and those from the blank were mostly more negative than the measured ones. This layer's mean shift is negative from the blank and positive from the stack with no layer, so the calculation doesn't show which way it moves a threshold.", "threshold_shift_of_all_cells_V": {"mean": -0.118, "standard_error": 0.066, "cells": 128, "mean_from_the_stack_with_no_layer": 0.292}, "r2SCAN": {"vacuum_step_hafnia_less_silica_eV": -2.468, "slab_gap_eV": 3.709, "highest_filled_state_shares": {"Si": 0.03, "O": 0.96, "Hf": 0.0, "Zr": 0.01}, "lowest_empty_state_shares": {"Si": 0.0, "O": 0.4, "Hf": 0.6, "Zr": 0.0}, "threshold_shift_V": 0.945, "largest_force_left_eV_per_angstrom": 0.037, "dopants": {"Zr": {"effective_coordination_number": 5.23, "oxygen_bond_angstrom": 2.074, "share_of_its_oxygens_on_Si": 0.23, "share_of_its_oxygens_on_Hf": 0.4}}, "Si_O_Si_bridges": 44, "oxygens_on_one_Si": 8, "O_O_bonds": 0}, "structure_from_the_learned_potentials": {"cell_angstrom": [10.5, 10.5, 30.0], "elements": "Si O O O O O O O O O Si Si O Si O O O O O Si O O Si Si Si O O Si O O O O O Si Si Si Si O O O Si O Si O O Si O Si O O O O O O O Si Si O O Si O Si Si O O Si O O O O O Si Hf Hf O Hf Hf O O O Hf O Hf O O O O O O O O O O O Hf Hf O O O O O O O O O O O Hf O O O Hf O Hf Hf O Hf O O Hf O Hf Hf O O Hf O O Hf O O Hf Hf O Hf O O O Hf O Hf O O Hf Zr O O O O O Zr O Zr O Zr Zr O O O O O O O O Zr Zr O O Zr O Zr Zr O O Zr O O Zr O O", "tags": "010010000000111110100001100110100011110101010110101010110010011000011110111212122212222222211122112221121221121212111212122211122111212111121221111111111111111111111111111111111111", "positions_angstrom": [[1.001, 0.464, 6.074], [0.572, 9.228, 9.907], [0.733, 9.462, 5.447], [10.414, 1.648, 5.732], [2.317, 8.995, 11.791], [9.079, 9.995, 8.411], [3.467, 5.588, 7.286], [7.79, 6.24, 5.086], [2.524, 7.428, 5.461], [0.857, 7.606, 7.399], [3.625, 1.691, 6.537], [9.263, 5.832, 5.668], [1.733, 4.677, 15.437], [3.362, 10.203, 11.489], [9.209, 0.818, 14.509], [5.779, 2.768, 12.157], [7.503, 6.452, 11.44], [1.061, 4.887, 7.635], [10.281, 9.927, 12.385], [0.24, 6.236, 8.028], [2.949, 3.075, 7.024], [9.174, 3.035, 7.765], [0.988, 7.881, 5.796], [8.226, 5.003, 11.385], [2.5, 4.305, 10.922], [4.939, 6.402, 5.137], [7.831, 2.153, 5.708], [10.496, 0.521, 13.556], [10.489, 6.454, 9.567], [4.55, 7.909, 7.218], [5.108, 1.812, 9.975], [6.599, 3.22, 7.765], [0.977, 0.293, 7.68], [2.572, 4.368, 7.898], [6.419, 1.901, 10.948], [0.038, 10.442, 8.973], [0.345, 6.177, 11.101], [7.552, 8.86, 10.206], [10.41, 6.859, 5.076], [5.775, 8.272, 12.022], [3.802, 6.824, 6.253], [7.657, 2.31, 9.975], [9.294, 2.764, 6.142], [8.072, 4.666, 9.748], [5.089, 1.95, 5.87], [6.613, 7.645, 10.808], [3.112, 4.232, 9.421], [7.906, 3.385, 8.742], [1.234, 3.318, 10.793], [3.947, 0.714, 7.771], [2.393, 0.995, 11.22], [9.305, 6.053, 7.293], [0.026, 1.207, 10.0], [6.349, 5.993, 7.248], [1.896, 5.783, 11.182], [0.978, 1.795, 11.18], [7.565, 9.588, 8.741], [6.233, 4.165, 5.311], [0.171, 7.52, 11.953], [6.339, 5.727, 5.641], [6.504, 0.295, 8.516], [4.925, 0.515, 9.041], [0.723, 8.954, 11.498], [2.498, 0.951, 5.626], [7.126, 8.416, 7.722], [6.422, 2.822, 6.178], [9.533, 4.225, 5.416], [9.818, 5.116, 11.687], [5.707, 7.136, 9.547], [3.35, 4.024, 12.255], [4.251, 9.952, 10.111], [5.906, 7.376, 7.953], [1.808, 3.085, 20.667], [8.724, 2.886, 20.736], [1.958, 7.585, 16.622], [8.801, 7.138, 24.495], [5.101, 8.548, 20.724], [1.797, 8.393, 22.911], [3.553, 9.692, 21.367], [1.8, 0.418, 23.106], [3.55, 9.805, 23.395], [5.3, 8.393, 22.913], [7.097, 5.615, 19.228], [0.053, 5.989, 24.919], [3.55, 3.182, 24.866], [8.8, 5.666, 23.109], [0.05, 8.428, 24.868], [5.298, 3.142, 22.91], [7.046, 3.181, 24.865], [7.049, 8.431, 24.871], [3.551, 0.742, 24.919], [3.894, 6.233, 14.538], [3.635, 4.275, 21.267], [8.899, 9.626, 19.35], [3.55, 4.554, 23.395], [0.05, 9.803, 23.397], [2.805, 2.422, 14.91], [7.533, 2.74, 16.045], [0.051, 3.18, 24.864], [7.049, 0.741, 24.924], [1.8, 3.143, 22.91], [7.03, 9.31, 21.07], [10.447, 4.359, 21.227], [3.551, 5.991, 24.922], [3.283, 7.343, 20.4], [8.799, 8.393, 22.913], [5.302, 0.417, 23.105], [0.053, 0.526, 19.343], [1.926, 9.981, 19.171], [5.299, 5.668, 23.106], [1.805, 4.824, 19.561], [7.05, 9.804, 23.399], [1.398, 2.12, 18.813], [1.802, 7.138, 24.493], [5.367, 2.914, 20.764], [7.087, 1.612, 20.96], [7.102, 0.262, 19.318], [8.799, 0.417, 23.11], [8.228, 6.685, 17.84], [5.301, 1.889, 24.493], [8.536, 6.485, 20.455], [8.8, 1.889, 24.495], [5.3, 7.139, 24.495], [7.048, 5.992, 24.919], [3.541, 1.896, 20.369], [3.643, 0.952, 18.511], [5.737, 1.888, 18.872], [0.051, 0.741, 24.92], [1.801, 1.89, 24.493], [3.871, 5.99, 17.612], [0.366, 7.442, 20.147], [1.871, 8.714, 20.754], [7.049, 4.554, 23.395], [0.03, 1.864, 20.904], [0.051, 4.554, 23.394], [5.924, 0.998, 14.374], [5.122, 9.906, 19.203], [5.94, 7.746, 16.581], [8.997, 8.349, 20.825], [1.803, 5.668, 23.103], [10.349, 5.594, 19.593], [3.546, 8.432, 24.865], [8.799, 3.143, 22.911], [3.726, 5.599, 19.492], [3.394, 4.353, 14.207], [6.776, 4.714, 17.369], [7.547, 10.211, 17.232], [5.319, 4.297, 19.267], [3.469, 3.133, 17.692], [7.792, 4.099, 12.668], [5.449, 3.187, 17.202], [7.01, 0.603, 11.752], [3.911, 0.682, 15.024], [8.719, 1.608, 18.914], [8.816, 1.158, 16.445], [0.477, 6.332, 15.9], [4.862, 1.182, 16.746], [0.111, 5.364, 17.577], [7.062, 4.242, 21.174], [3.487, 9.302, 15.593], [5.211, 3.714, 15.018], [4.225, 10.413, 12.866], [10.127, 2.824, 16.6], [1.211, 10.483, 14.503], [4.063, 7.34, 16.136], [1.294, 9.49, 16.256], [7.419, 8.905, 14.529], [0.358, 1.847, 12.692], [6.687, 2.893, 13.88], [5.652, 6.816, 19.901], [1.705, 2.818, 16.671], [6.35, 9.835, 13.119], [0.09, 9.707, 21.268], [2.397, 0.788, 16.813], [7.801, 8.292, 16.383], [8.791, 4.233, 19.125], [10.079, 8.245, 15.925], [8.731, 4.444, 16.841], [10.41, 0.146, 17.292], [9.192, 5.564, 15.332]]}, "structure_after_r2SCAN": {"cell_angstrom": [10.5, 10.5, 30.0], "elements": "Si O O O O O O O O O Si Si O Si O O O O O Si O O Si Si Si O O Si O O O O O Si Si Si Si O O O Si O Si O O Si O Si O O O O O O O Si Si O O Si O Si Si O O Si O O O O O Si Hf Hf O Hf Hf O O O Hf O Hf O O O O O O O O O O O Hf Hf O O O O O O O O O O O Hf O O O Hf O Hf Hf O Hf O O Hf O Hf Hf O O Hf O O Hf O O Hf Hf O Hf O O O Hf O Hf O O Hf Zr O O O O O Zr O Zr O Zr Zr O O O O O O O O Zr Zr O O Zr O Zr Zr O O Zr O O Zr O O", "tags": "010010000000111110100001100110100011110101010110101010110010011000011110111212122212222222211122112221121221121212111212122211122111212111121221111111111111111111111111111111111111", "positions_angstrom": [[1.001, 0.464, 6.074], [0.589, 9.287, 9.913], [0.733, 9.462, 5.447], [10.414, 1.648, 5.732], [2.327, 9.134, 11.82], [9.079, 9.995, 8.411], [3.467, 5.588, 7.286], [7.79, 6.24, 5.086], [2.524, 7.428, 5.461], [0.857, 7.606, 7.399], [3.625, 1.691, 6.537], [9.263, 5.832, 5.668], [1.852, 5.103, 15.105], [3.348, 10.33, 11.41], [9.218, 1.129, 14.302], [5.81, 2.919, 12.033], [7.522, 6.489, 11.418], [1.061, 4.887, 7.635], [10.286, 10.036, 12.357], [0.24, 6.236, 8.028], [2.949, 3.075, 7.024], [9.174, 3.035, 7.765], [0.988, 7.881, 5.796], [8.295, 5.073, 11.31], [2.527, 4.38, 10.823], [4.939, 6.402, 5.137], [7.831, 2.153, 5.708], [10.524, 0.731, 13.419], [10.526, 6.532, 9.562], [4.55, 7.909, 7.218], [5.088, 1.865, 9.903], [6.599, 3.22, 7.765], [0.977, 0.293, 7.68], [2.572, 4.368, 7.898], [6.39, 1.982, 10.868], [0.027, 10.464, 8.952], [0.399, 6.272, 11.09], [7.552, 8.88, 10.21], [10.41, 6.859, 5.076], [5.765, 8.313, 12.016], [3.802, 6.824, 6.253], [7.676, 2.328, 9.952], [9.294, 2.764, 6.142], [8.111, 4.694, 9.704], [5.089, 1.95, 5.87], [6.607, 7.674, 10.808], [3.206, 4.297, 9.376], [7.906, 3.385, 8.742], [1.239, 3.434, 10.591], [3.947, 0.714, 7.771], [2.386, 1.097, 11.038], [9.305, 6.053, 7.293], [-0.017, 1.277, 9.908], [6.349, 5.993, 7.248], [1.946, 5.853, 11.183], [0.982, 1.917, 11.003], [7.565, 9.588, 8.741], [6.233, 4.165, 5.311], [0.248, 7.598, 11.984], [6.339, 5.727, 5.641], [6.504, 0.295, 8.516], [4.937, 0.534, 9.016], [0.74, 9.051, 11.503], [2.498, 0.951, 5.626], [7.126, 8.416, 7.722], [6.422, 2.822, 6.178], [9.533, 4.225, 5.416], [9.876, 5.203, 11.647], [5.705, 7.155, 9.55], [3.438, 4.062, 12.086], [4.265, 9.981, 10.089], [5.906, 7.376, 7.953], [1.896, 3.6, 20.258], [8.833, 3.375, 20.344], [2.11, 7.925, 16.396], [8.915, 7.653, 24.073], [5.206, 9.017, 20.3], [1.912, 8.908, 22.488], [3.65, 10.16, 20.944], [1.915, 0.933, 22.683], [3.664, 10.32, 22.972], [5.414, 8.908, 22.49], [7.2, 6.063, 18.867], [0.167, 6.504, 24.496], [3.664, 3.697, 24.443], [8.914, 6.181, 22.687], [0.164, 8.943, 24.445], [5.413, 3.657, 22.487], [7.16, 3.696, 24.442], [7.164, 8.946, 24.448], [3.666, 1.257, 24.497], [4.001, 6.663, 14.177], [3.743, 4.799, 20.847], [8.996, 10.092, 18.972], [3.665, 5.068, 22.972], [0.164, 10.318, 22.975], [2.877, 2.845, 14.638], [7.598, 3.154, 15.801], [0.165, 3.695, 24.441], [7.163, 1.256, 24.501], [1.915, 3.658, 22.487], [7.127, 9.799, 20.673], [10.561, 4.877, 20.811], [3.665, 6.506, 24.499], [3.39, 7.844, 19.865], [8.914, 8.908, 22.49], [5.416, 0.932, 22.683], [0.148, 1.006, 19.015], [1.996, 10.396, 18.716], [5.413, 6.182, 22.684], [1.9, 5.337, 19.145], [7.164, 10.318, 22.977], [1.442, 2.606, 18.48], [1.916, 7.653, 24.07], [5.473, 3.374, 20.376], [7.203, 2.107, 20.614], [7.191, 0.729, 18.954], [8.913, 0.932, 22.688], [8.428, 7.108, 17.504], [5.415, 2.403, 24.07], [8.63, 6.966, 20.07], [8.914, 2.404, 24.072], [5.414, 7.653, 24.073], [7.163, 6.507, 24.497], [3.636, 2.389, 20.022], [3.771, 1.443, 18.142], [5.857, 2.366, 18.536], [0.165, 1.256, 24.497], [1.916, 2.405, 24.07], [4.107, 6.217, 17.15], [0.455, 7.929, 19.735], [1.984, 9.17, 20.323], [7.163, 5.069, 22.972], [0.122, 2.364, 20.574], [0.165, 5.069, 22.971], [5.997, 1.162, 14.209], [5.236, 10.378, 18.815], [6.053, 8.2, 16.276], [9.114, 8.817, 20.421], [1.917, 6.183, 22.68], [10.431, 6.092, 19.151], [3.66, 8.947, 24.442], [8.914, 3.658, 22.488], [3.836, 6.046, 19.063], [3.52, 4.747, 13.922], [6.89, 5.225, 16.989], [7.622, 10.652, 16.924], [5.451, 4.757, 18.9], [3.539, 3.569, 17.439], [7.916, 4.133, 12.575], [5.516, 3.725, 16.875], [6.973, 0.663, 11.628], [3.939, 1.071, 14.763], [8.828, 2.076, 18.569], [8.912, 1.602, 16.21], [0.603, 6.786, 15.507], [4.943, 1.697, 16.437], [0.232, 5.774, 17.165], [7.176, 4.748, 20.774], [3.591, 9.722, 15.477], [5.3, 4.064, 14.745], [4.226, 10.637, 12.749], [10.212, 3.276, 16.239], [1.285, 10.802, 14.354], [4.187, 7.717, 15.804], [1.454, 9.882, 16.152], [7.681, 9.138, 14.24], [0.38, 2.013, 12.504], [6.768, 3.032, 13.739], [5.75, 7.291, 19.47], [1.779, 3.306, 16.351], [6.356, 9.949, 13.005], [0.217, 10.201, 20.852], [2.488, 1.272, 16.518], [7.949, 8.698, 16.122], [8.899, 4.691, 18.726], [10.251, 8.674, 15.717], [8.84, 4.913, 16.45], [10.502, 0.604, 17.004], [9.316, 6.037, 14.957]]}, "run_times": ["melt and quench of 2 cells with the learned potential PET-MAD, 64 runs (180 atoms): 3,702 to 5,894 s each on 4 vCPUs (AMD EPYC, Intel Xeon).", "r²SCAN relaxation, 128 runs (180 atoms): 91 to 1,520 s each on 16 vCPUs (AMD EPYC, Intel Xeon).", "HSE06 single point, 4 runs (180 atoms): 464 to 622 s each on 16 vCPUs (AMD EPYC)."]}